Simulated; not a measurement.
{"title": "First ligand exchange, on α-cristobalite SiO₂(101) with 4.9 single silanols per nm²: SiMe₃(NMe₂) binds at O–H and loses Me as CH₄", "sort": "first ligand exchange", "process": "Steps of this sort occur in an inhibitor's adsorption for area-selective deposition. These molecules and this surface are one of many combinations that were calculated for comparison, and need not be a working process.", "equation": "O–H* + SiMe₃(NMe₂) → O–SiMe₂(NMe₂)* + CH₄", "notation": "A star marks what is bound to the surface. Me is methyl and NMe₂ is dimethylamido.", "surface": "α-cristobalite SiO₂(101) with 4.9 single silanols per nm²", "molecules": ["SiMe₃(NMe₂), (dimethylamino)trimethylsilane (DMATMS)", "CH₄, methane"], "series": [{"series": "on several surfaces: SiMe₃(NMe₂) binds at X–H and loses Me as CH₄", "what_changes": "the surface", "here": "α-cristobalite SiO₂(101) with 4.9 single silanols per nm²"}, {"series": "on α-cristobalite SiO₂(101) with 4.9 single silanols per nm²: Si(NMe₂)L₃ binds at O–H and loses L as HL", "what_changes": "the ligand L", "here": "Me"}, {"series": "on α-cristobalite SiO₂(101) with 4.9 single silanols per nm²: a precursor of Si binds at O–H and loses Me as CH₄", "what_changes": "the rest of the precursor", "here": "SiMe₃(NMe₂)"}, {"series": "on α-cristobalite SiO₂(101) with 4.9 single silanols per nm²: SiMe₃(NMe₂) binds at O–H and loses L as HL", "what_changes": "which ligand L reacts", "here": "Me"}], "method": {"slab": "The slab was cut from the bulk crystal, with two sheets of tetrahedra. Its lowest layers are held at the bulk's places, and their cut bonds are capped with H. Its top was annealed with the learned potential PET-MAD-S 1.6, and r²SCAN+rVV10 then chose among several forms. The cell has r²SCAN+rVV10's own lattice constants. For this record DFT relaxed all but the 40 held atoms of the slab's 112 (Si₃₂H₁₆O₆₄), in a periodic cell of 12.86 by 12.86 Å at 99° (1.63 nm²) that is 27.5 Å high.", "dft": "Plane-wave PAW DFT in our DFT code, with a cutoff of 540 eV (around which the plane waves fade out), the Γ point alone, Gaussian smearing of 0.01 eV and a dipole correction. Each gas is one molecule in a box, at the same cutoff. Structures were converged on r²SCAN+rVV10's own forces, to 0.03 eV/Å unless a doubt says otherwise, by our optimiser, in which a learned potential only chooses the next point. Each energy is then a single point with a search for lower electronic states, magnetic ones included. The values in HSE06-D3(BJ), rev-vdW-DF2, RPBE and ωB97M-V are such single points on r²SCAN+rVV10's structures, and not those methods' own minima or saddles. RPBE has no dispersion term, so can put a state that dispersion binds, as it does a large adsorbed molecule, far too high.", "search": "Paths were searched with the potential PET-MAD (PET-MAD-S 1.6, learned from r²SCAN without spin), with D3(BJ) added. From 8 choices of reacting atoms it relaxed 224 poses with the bonds half made, tried to climb from 32 of them to saddles, and drove the bonds from 20 other starts, and found 46 paths, repeats included. The choices were of these sorts: at an OH bonded to one Si, with that group's own hydrogen; at an OH bonded to one Si, whose proton is passed on by an OH bonded to one Si. A second learned potential made 189 further searches for saddles and relaxed 200 poses of the adsorbed gas. The path that is given began as the second potential's proposal. 9 of the lowest paths were then tried in DFT. The record gives one that runs downhill from the gas if there is one, and otherwise the lowest, preferring those without side reactions. Each saddle has a negative curvature in DFT, and was followed down on both sides. A lower path, or another reaction altogether, may exist. Any barrier between the gas and the path's start wasn't searched for in DFT.", "clusters": "A value “on a cluster” is the slab's in ωB97M-V, plus the named method's less ωB97M-V's on C5H19NOSi2, which is cut from each structure around the reacting atoms, with H on its 3 cut bonds. A gas is its own cluster. Those runs are our DFT code's, all-electron and scalar-relativistic, with the functionals in x2c-TZVPPall with added diffuse functions, and with no counterpoise correction. CCSD(T) is on restricted Hartree–Fock orbitals, with a frozen core and frozen natural orbitals, in x2c-TZVPPall, and MP2 adds the step to x2c-QZVPPall with diffuse functions, without extrapolating. Whatever the cluster leaves out, such as most of a molecule's binding by dispersion, stays the hybrid's. As a test of the cut, the change from r²SCAN+rVV10 to ωB97M-V in the barrier differs by 0.03 eV between cluster and slab, or 1% of that value.", "zero_point_terms": "They are harmonic, from the vibrations of 17 atoms at and around the reacting bonds, with all the others held. Each is for r²SCAN+rVV10's own states, and needn't suit a method whose value is between others. None is given for a value whose free molecule isn't wholly among those atoms.", "warnings": "The optimiser's points go through the program's interface for dynamics, which can warn of a trajectory's energy whenever the search jumps to an unrelated structure. A real change of electronic state at a given structure shows against its single point, and is then listed as a doubt."}, "known_errors": ["This sort of step missed our check against measurements. Against 4 measured apparent activation energies, of silanes with silica's OH and of water with Al–CH₃, with zero-point terms added, r²SCAN+rVV10 was off by 0.27 eV on average (31% of their mean size), and too low in 2. On the same structures the error was 0.26 eV (30%) in HSE06-D3(BJ), 0.28 eV (33%) in rev-vdW-DF2, 0.48 eV (56%) in RPBE. Of 5 differences over 0.3 eV between those cases, r²SCAN+rVV10 had the right sign in 3, and was off by 0.45 eV (55%) on average. One reference was measured in supercritical CO₂, and one is our slope through two measured rates. No barrier of a metal precursor, or on a nitride, was checked. As a rough test of energies, one molecule's ligand exchanges in r²SCAN+rVV10 released this share of a whole cycle's measured heat, which includes the film's condensation: 72% for Al₂O₃.", "In 97 random steps of this kind, searched with one potential, a second search with twice the tries found a path more than 0.1 eV lower, or one with no barrier, in 16, where barriers averaged 0.9 eV. Three slower ones hadn't ended, and neither search can find a mechanism that wasn't among its routes.", "On our structures, mostly of non-metals, VASP's single points repeated 133 of r²SCAN+rVV10's barriers to 0.008 eV on average (1% of their mean size), and 159 reaction energies to 0.012 eV (1%). A finer k-mesh moved such values by under 0.01 eV on average (under 1%), and by 0.17 eV at most.", "Energies are electronic ones, extrapolated to no smearing, with no zero-point, thermal or entropy terms and no spin–orbit coupling. They hold for this slab and coverage, and the slab's size wasn't varied for this case."], "doubts": ["Some of these results are doubtful; see the notes after them."], "reacting_bonds": {"site_and_mechanism": "at an OH bonded to one Si, with that group's own hydrogen", "bonds_to_form": ["H102–C114", "Si113–O98"], "bonds_to_break": ["O98–H102", "Si113–C114"]}, "outcome": "One saddle was found on the path.", "values": [{"quantity": "barrier", "definition": "The energy of the saddle less that of the adsorbed complex. The path itself starts 0.58 eV above the latter, and no barrier between those two was calculated.", "eV": {"r²SCAN+rVV10": 2.04, "CCSD(T) on a cluster": 2.17, "HSE06-D3(BJ)": 2.13, "rev-vdW-DF2": 1.94, "RPBE": 1.99, "ωB97M-V": 2.06}, "agreement": "The slab's 4 methods with dispersion span 0.19 eV, or 9% of r²SCAN+rVV10's value.", "zero_point_term_to_add_eV": {"r²SCAN+rVV10": -0.02}}, {"quantity": "saddle's energy from the gas", "definition": "The energy of the saddle less that of the reactants apart. It's negative where the saddle lies below the gas's level.", "eV": {"r²SCAN+rVV10": 1.06, "CCSD(T) on a cluster": 1.23, "HSE06-D3(BJ)": 1.13, "rev-vdW-DF2": 1.02, "RPBE": 2.0, "ωB97M-V": 1.13}, "agreement": "The slab's 4 methods with dispersion agree on the sign, and span 0.11 eV, or 10% of r²SCAN+rVV10's value. RPBE, without dispersion, has the same sign as r²SCAN+rVV10."}, {"quantity": "reverse barrier", "definition": "The energy of the saddle less that of the path's end.", "eV": {"r²SCAN+rVV10": 3.03, "CCSD(T) on a cluster": 3.25, "HSE06-D3(BJ)": 3.12, "rev-vdW-DF2": 2.82, "RPBE": 2.9, "ωB97M-V": 3.12}, "agreement": "The slab's 4 methods with dispersion span 0.30 eV, or 10% of r²SCAN+rVV10's value.", "zero_point_term_to_add_eV": {"r²SCAN+rVV10": -0.03}}, {"quantity": "adsorption energy", "definition": "The energy of the adsorbed complex less that of the reactants apart. It's negative where the gas binds, before it reacts. Only places near the reacting sites were searched.", "eV": {"r²SCAN+rVV10": -0.98, "CCSD(T) on a cluster": -0.94, "HSE06-D3(BJ)": -1.01, "rev-vdW-DF2": -0.92, "RPBE": 0.02, "ωB97M-V": -0.93}, "agreement": "The slab's 4 methods with dispersion agree on the sign, and span 0.09 eV, or 9% of r²SCAN+rVV10's value."}, {"quantity": "reaction energy", "definition": "The energy of the products apart less that of the reactants apart. It's negative where the step releases energy. The surface after was relaxed from this path's end, and may not be in its lowest form.", "eV": {"r²SCAN+rVV10": -1.87, "CCSD(T) on a cluster": -1.9, "HSE06-D3(BJ)": -1.87, "rev-vdW-DF2": -1.75, "RPBE": -1.09, "ωB97M-V": -1.86}, "agreement": "The slab's 4 methods with dispersion agree on the sign, and span 0.12 eV, or 6% of r²SCAN+rVV10's value. RPBE, without dispersion, has the same sign as r²SCAN+rVV10."}, {"quantity": "reaction energy to the lowest product found", "definition": "The same equation's energy, to the lowest product of a separate search over sites and conformers, which a learned potential proposed and DFT relaxed. No path to that product was calculated. This case's series take this value. Its route or site, before it relaxed: at an OH bonded to one Si, with that group's own hydrogen. In it O105 is bonded to Si81 and Si113; Si113 is bonded to O105, N127, C122 and C114.", "eV": {"r²SCAN+rVV10": -2.06, "HSE06-D3(BJ)": -2.03, "rev-vdW-DF2": -1.95, "RPBE": -1.28, "ωB97M-V": -2.0}, "agreement": "The slab's 4 methods with dispersion agree on the sign, and span 0.11 eV, or 5% of r²SCAN+rVV10's value. RPBE, without dispersion, has the same sign as r²SCAN+rVV10."}, {"quantity": "reaction energy before anything leaves", "definition": "The energy of the path's end less that of the reactants apart.", "eV": {"r²SCAN+rVV10": -1.97, "CCSD(T) on a cluster": -2.02, "HSE06-D3(BJ)": -1.99, "rev-vdW-DF2": -1.8, "RPBE": -0.89, "ωB97M-V": -1.99}, "agreement": "The slab's 4 methods with dispersion agree on the sign, and span 0.19 eV, or 10% of r²SCAN+rVV10's value. RPBE, without dispersion, has the same sign as r²SCAN+rVV10."}, {"quantity": "desorption energy of what leaves", "definition": "The energy of the products apart less that of the path's end. It includes the surface's relaxation afterwards, and no barrier to it was searched for.", "eV": {"r²SCAN+rVV10": 0.1, "CCSD(T) on a cluster": 0.12, "HSE06-D3(BJ)": 0.12, "rev-vdW-DF2": 0.05, "RPBE": -0.19, "ωB97M-V": 0.13}, "agreement": "The slab's 4 methods with dispersion agree on the sign, and span 0.08 eV. RPBE, without dispersion, has the opposite sign to r²SCAN+rVV10.", "zero_point_term_to_add_eV": {"r²SCAN+rVV10": -0.05}}], "rate_constants": {"about": "log₁₀ of rates in s⁻¹ over one saddle at one site, by harmonic transition-state theory. Each takes its method's energies, and r²SCAN+rVV10's quantum vibrations of the atoms that the zero-point terms cover, with those under 50 cm⁻¹ raised to that. The spread is that of the methods with dispersion. It isn't the whole error, since tunnelling, other paths, anharmonic motion and the other atoms' entropy are left out. None is given where a barrier is too low for the theory, or from a molecule that the method binds by under 3kT. They haven't been checked against measurements, and aren't rates of growth or etching.", "tables": [{"of": "From the adsorbed complex over the saddle. The molecule can desorb instead, so this doesn't rank gases by how readily they react.", "rates": [{"celsius": 100, "log10_per_second": {"r²SCAN+rVV10": -15.0, "CCSD(T) on a cluster": -16.8, "HSE06-D3(BJ)": -16.3, "rev-vdW-DF2": -13.7, "RPBE": null, "ωB97M-V": -15.3}, "spread_in_decades": 3.1}, {"celsius": 200, "log10_per_second": {"r²SCAN+rVV10": -9.2, "CCSD(T) on a cluster": -10.6, "HSE06-D3(BJ)": -10.2, "rev-vdW-DF2": -8.2, "RPBE": null, "ωB97M-V": -9.5}, "spread_in_decades": 2.4}, {"celsius": 300, "log10_per_second": {"r²SCAN+rVV10": -5.4, "CCSD(T) on a cluster": -6.6, "HSE06-D3(BJ)": -6.3, "rev-vdW-DF2": -4.6, "RPBE": null, "ωB97M-V": -5.6}, "spread_in_decades": 2.0}, {"celsius": 400, "log10_per_second": {"r²SCAN+rVV10": -2.8, "CCSD(T) on a cluster": -3.8, "HSE06-D3(BJ)": -3.5, "rev-vdW-DF2": -2.0, "RPBE": null, "ωB97M-V": -2.9}, "spread_in_decades": 1.8}]}]}, "states": {"about": "All of these are r²SCAN+rVV10's, unless a key names another method. An atom's number is its place in the cell, and a bonded neighbour is any atom within about 1.3 times the sum of the covalent radii, which at a saddle can be a mere contact. Energies count from the surface before the step, with any arriving gas far away. An imaginary wavenumber is from DFT's curvature along a direction that the optimiser's model gave, so its size is a lower limit. Stiff vibrations are the harmonic ones above 1300 cm⁻¹, of the atoms around the reacting bonds alone. A slab's gap and edges are those of the whole thin slab at its k-points, surface states and underside included, so they aren't the material's own. Where a molecule has no bound empty level, its LUMO is a state of its box. The dipole is the whole cell's, and is positive where its positive end is on top.", "in_order": [{"state": "the surface before the step", "is": "a minimum", "lengths_Å": {"O98–H102": 0.97}, "stiff_vibrations_per_cm": [3731], "bonded_neighbours_Å": {"O98": "H102 0.97, Si74 1.63", "H102": "O98 0.97"}, "bader_charges_e": {"O98": -1.46, "H102": 0.62}, "gap_eV": {"r²SCAN+rVV10": 6.72, "HSE06-D3(BJ)": 7.77}, "band_edges_from_the_vacuum_eV": {"r²SCAN+rVV10": {"highest_filled": -8.31, "lowest_empty": -1.59}, "HSE06-D3(BJ)": {"highest_filled": -9.17, "lowest_empty": -1.4}}, "dipole_e_Å": -0.08}, {"state": "the arriving gas", "is": "a molecule of SiC₅H₁₅N", "lengths_Å": {"Si113–C114": 1.87}, "bonded_neighbours_Å": {"Si113": "N127 1.73, C118 1.87, C114 1.87, C122 1.88", "C114": "H117 1.09, H115 1.09, H116 1.09, Si113 1.87"}, "bader_charges_e": {"Si113": 3.02, "C114": -0.73}, "homo_lumo_gap_eV": {"r²SCAN+rVV10": 4.76, "HSE06-D3(BJ)": 5.13}}, {"state": "the adsorbed complex", "is": "a minimum off the path, the lowest that was found with the gas whole, which may lie at another site", "energy_eV": -0.98, "lengths_Å": {"Si113–C114": 1.86, "N127–H102": 1.57, "Si113–H102": 2.72}, "bonded_neighbours_Å": {"H102": "O98 1.04", "Si113": "N127 1.78, C122 1.86, C114 1.86, C118 1.87", "C114": "H115 1.09, H117 1.09, H116 1.09, Si113 1.86", "N127": "C126 1.47, C128 1.47, Si113 1.78"}, "bader_charges_e": {"H102": 0.62, "Si113": 3.0, "C114": -0.76, "N127": -1.47, "sum over the atoms from the gas": 0.12}, "gap_eV": {"r²SCAN+rVV10": 4.96, "HSE06-D3(BJ)": 5.81}, "dipole_e_Å": 0.38}, {"state": "the path's start", "is": "a minimum", "energy_eV": -0.4, "lengths_Å": {"H102–C114": 2.33, "Si113–O98": 3.93, "O98–H102": 0.96, "Si113–C114": 1.89}}, {"state": "the saddle", "is": "a saddle", "energy_eV": 1.06, "lengths_Å": {"H102–C114": 1.17, "Si113–O98": 2.66, "O98–H102": 1.61, "Si113–C114": 2.31}, "angles_deg": {"O98–H102–C114": 169, "Si113–C114–H102": 57, "H102–O98–Si113": 46, "C114–Si113–O98": 67}, "imaginary_wavenumber_per_cm": 164, "bonded_neighbours_Å": {"O98": "Si74 1.58", "H102": "C114 1.17", "Si113": "N127 1.71, C122 1.84, C118 1.84, C114 2.31", "C114": "H117 1.09, H115 1.09, H116 1.10, H102 1.17, Si113 2.31"}, "bader_charges_e": {"O98": -1.57, "H102": 0.2, "Si113": 2.93, "C114": -0.38}, "gap_eV": {"r²SCAN+rVV10": 5.23, "HSE06-D3(BJ)": 5.94}, "dipole_e_Å": 0.96}, {"state": "the path's end", "is": "a minimum", "energy_eV": -1.97, "lengths_Å": {"H102–C114": 1.09, "Si113–O98": 1.67, "O98–H102": 3.29, "Si113–C114": 4.55}, "bonded_neighbours_Å": {"O98": "Si74 1.61, Si113 1.67", "H102": "C114 1.09", "Si113": "O98 1.67, N127 1.71, C122 1.86, C118 1.86", "C114": "H115 1.09, H117 1.09, H116 1.09, H102 1.09"}, "bader_charges_e": {"O98": -1.69, "H102": 0.01, "Si113": 3.12, "C114": -0.02}, "gap_eV": {"r²SCAN+rVV10": 4.09, "HSE06-D3(BJ)": 4.96}, "dipole_e_Å": 0.26}, {"state": "the surface after the step", "is": "a minimum", "lengths_Å": {"Si113–O98": 1.66}, "bonded_neighbours_Å": {"O98": "Si74 1.62, Si113 1.66", "Si113": "O98 1.66, N127 1.74, C118 1.86, C122 1.86"}, "bader_charges_e": {"O98": -1.69, "Si113": 3.11}, "gap_eV": {"r²SCAN+rVV10": 4.73, "HSE06-D3(BJ)": 5.6}, "band_edges_from_the_vacuum_eV": {"r²SCAN+rVV10": {"highest_filled": -5.86, "lowest_empty": -1.12}, "HSE06-D3(BJ)": {"highest_filled": -6.55, "lowest_empty": -0.95}}, "dipole_e_Å": 0.35}, {"state": "the leaving gas", "is": "a molecule of CH₄", "lengths_Å": {"H102–C114": 1.09}, "bonded_neighbours_Å": {"H102": "C114 1.09", "C114": "H115 1.09, H116 1.09, H117 1.09, H102 1.09"}, "bader_charges_e": {"H102": -0.01, "C114": 0.02}, "homo_lumo_gap_eV": {"r²SCAN+rVV10": 9.74, "HSE06-D3(BJ)": 10.18}}]}, "structures": {"about": "Positions in Å of the reacting groups and the atoms that hold them, with the vacuum along +z. The slab is periodic in its plane, so two bonded atoms may be printed a cell apart. The minima and saddles are r²SCAN+rVV10's.", "the path's start": "Si74 1.17 10.65 12.36; O98 1.34 11.43 13.77; H102 1.28 10.91 14.58; Si113 -0.52 9.42 16.59; C114 1.26 9.10 16.05; H115 1.63 8.20 16.56; H116 1.35 8.88 14.98; H117 1.95 9.91 16.31; C118 -1.58 8.09 15.81; H119 -1.21 7.08 16.00; H120 -1.58 8.24 14.73; H121 -2.61 8.17 16.17; C122 -1.09 11.10 16.01; H123 -1.17 11.13 14.92; H124 -0.42 11.91 16.31; H125 -2.08 11.33 16.41; C126 -0.41 10.50 19.16; N127 -0.69 9.35 18.31; C128 -0.48 8.10 19.01; H129 -0.63 11.43 18.64; H130 0.64 10.53 19.49; H131 -1.04 10.46 20.06; H132 -0.70 7.25 18.35; H133 -1.14 8.03 19.88; H134 0.55 7.98 19.37", "the saddle": "Si74 1.13 10.72 12.44; O98 1.12 11.52 13.80; H102 1.79 11.29 15.24; Si113 0.19 10.66 16.14; C114 2.42 11.28 16.23; H115 2.67 10.31 16.65; H116 3.30 11.64 15.69; H117 2.17 12.01 17.00; C118 0.01 9.08 15.21; H119 0.97 8.64 14.93; H120 -0.54 9.26 14.29; H121 -0.54 8.36 15.81; C122 -0.84 12.15 15.82; H123 -1.20 12.11 14.80; H124 -0.28 13.07 15.94; H125 -1.70 12.17 16.50; C126 0.11 11.37 18.81; N127 0.18 10.32 17.82; C128 0.77 9.10 18.36; H129 -0.34 12.27 18.40; H130 1.10 11.62 19.20; H131 -0.50 11.04 19.66; H132 0.83 8.32 17.60; H133 0.17 8.73 19.19; H134 1.78 9.29 18.74", "the path's end": "Si74 1.17 10.58 12.40; O98 1.23 11.18 13.88; H102 3.17 13.26 15.55; Si113 0.69 10.80 15.41; C114 3.71 14.17 15.79; H115 4.65 13.89 16.25; H116 3.93 14.73 14.88; H117 3.14 14.80 16.48; C118 -0.11 9.12 15.30; H119 0.61 8.34 15.03; H120 -0.92 9.09 14.56; H121 -0.54 8.84 16.26; C122 -0.54 12.09 15.94; H123 -1.37 12.11 15.22; H124 -0.10 13.09 15.97; H125 -0.96 11.87 16.92; C126 2.13 11.50 17.72; N127 2.04 10.80 16.45; C128 3.06 9.78 16.30; H129 1.37 12.28 17.78; H130 3.11 11.98 17.82; H131 2.00 10.83 18.58; H132 3.01 9.31 15.32; H133 2.97 8.98 17.05; H134 4.06 10.21 16.41"}, "notes_on_the_results": {"doubts": ["The path's start lies 0.58 eV above the adsorbed complex. No path up to it was converged, so a higher saddle may lie there. Or a much easier way may start from that complex."]}, "run_times": ["search for the step's paths with the learned potential PET-MAD and D3(BJ) (134 atoms): 4,814 s on 16 vCPUs (AMD EPYC).", "first guesses at the step's saddles with the learned potential PET-MAD and D3(BJ) (134 atoms): 368 s on 16 vCPUs (Intel Xeon).", "searches for saddles and their ends with a learned potential, and not DFT, 3 runs (134 atoms): 59 to 451 s each on one shared H100.", "turning groups about their bonds, with no energies: 2 s on 4 vCPUs (AMD EPYC).", "relaxations with a learned potential, and not DFT, 2 runs (129 to 134 atoms): 39 to 55 s each on one shared H100.", "checks of the proposed structures with the learned potential PET-MAD and D3(BJ), 2 runs (134 atoms): 47 to 331 s each on 8 vCPUs (AMD EPYC, Intel Xeon).", "r²SCAN+rVV10 relaxation in our DFT code, with the learned potential PET-MAD choosing the steps, 11 runs (112 to 134 atoms): 40 to 177 s each on 16 vCPUs (AMD EPYC).", "r²SCAN+rVV10 single point in our DFT code, with a search for lower electronic states, 14 runs (112 to 134 atoms): 43 to 109 s each on 16 vCPUs (AMD EPYC).", "r²SCAN+rVV10 relaxation of a molecule in our DFT code, with the learned potential PET-MAD choosing the steps, 3 runs (5 to 22 atoms): 15 to 37 s each on 8 vCPUs (AMD EPYC).", "r²SCAN+rVV10 single point of a molecule in our DFT code, with a search for lower electronic states, 3 runs (5 to 22 atoms): 17 to 52 s each on 8 vCPUs (AMD EPYC).", "r²SCAN+rVV10 search for saddles and their ends in our DFT code, with the learned potential PET-MAD choosing the steps (134 atoms): 2,033 s on 16 vCPUs (AMD EPYC).", "search for the lowest product with the learned potential PET-MAD and D3(BJ) (134 atoms): 689 s on 16 vCPUs (Intel Xeon).", "rev-vdW-DF2 single point in our DFT code, with a search for lower electronic states, 2 runs (112 to 129 atoms): 34 to 64 s each on 16 vCPUs (AMD EPYC).", "RPBE single point in our DFT code, with a search for lower electronic states, 2 runs (112 to 129 atoms): 29 to 50 s each on 16 vCPUs (AMD EPYC).", "HSE06-D3(BJ) single point in our DFT code, with a search for lower electronic states, 2 runs (112 to 129 atoms): 18 s each on one H200.", "ωB97M-V single point in our DFT code, with a search for lower electronic states, 2 runs (112 to 129 atoms): 29 to 31 s each on one H200.", "rev-vdW-DF2 single point of a molecule in our DFT code, with a search for lower electronic states, 2 runs (5 to 22 atoms): 22 to 30 s each on 8 vCPUs (AMD EPYC).", "RPBE single point of a molecule in our DFT code, with a search for lower electronic states, 2 runs (5 to 22 atoms): 14 to 18 s each on 8 vCPUs (AMD EPYC).", "HSE06-D3(BJ) single point of a molecule in our DFT code, with a search for lower electronic states (22 atoms): 15 s on one H200.", "ωB97M-V single point of a molecule in our DFT code, with a search for lower electronic states (22 atoms): 19 s on one H200.", "HSE06-D3(BJ) single point of a molecule in our DFT code, with a search for lower electronic states (5 atoms): 23 s on 8 vCPUs (AMD EPYC).", "ωB97M-V single point of a molecule in our DFT code, with a search for lower electronic states (5 atoms): 69 s on 8 vCPUs (AMD EPYC).", "rev-vdW-DF2 single points on 4 structures in our DFT code, with a search for lower electronic states (134 atoms): 269 s on 16 vCPUs (AMD EPYC).", "RPBE single points on 4 structures in our DFT code, with a search for lower electronic states (134 atoms): 140 s on 16 vCPUs (AMD EPYC).", "HSE06-D3(BJ) single points on 4 structures in our DFT code, with a search for lower electronic states (134 atoms): 51 s on one H200.", "ωB97M-V single points on 4 structures in our DFT code, with a search for lower electronic states (134 atoms): 101 s on one H200.", "r²SCAN+rVV10 force constants by finite differences in our DFT code, 5 runs (112 to 134 atoms): 118 to 1,346 s each on 16 vCPUs (AMD EPYC).", "r²SCAN+rVV10 force constants by finite differences in our DFT code, 2 runs (5 to 22 atoms): 63 to 565 s each on 8 vCPUs (AMD EPYC).", "single points of a molecule or a capped cluster in HSE06-D3(BJ), ωB97M-V, r²SCAN+rVV10, in a triple-zeta basis, in our DFT code, 7 runs (5 to 28 atoms): 4 to 35 s each on 8 vCPUs (AMD EPYC, Intel Xeon).", "CCSD(T) of a molecule or a capped cluster in a triple-zeta basis, with MP2 in a quadruple-zeta one, in our DFT code, 2 runs (5 to 6 atoms): 5 to 8 s each on 8 vCPUs (AMD EPYC).", "CCSD(T) of a molecule or a capped cluster in a triple-zeta basis, with MP2 in a quadruple-zeta one, in our DFT code, 5 runs (22 to 28 atoms): 71 to 360 s each on 16 vCPUs (AMD EPYC)."]}